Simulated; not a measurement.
{"step": "NO* → N* + O*", "face": "NiSi(010)", "about": "Part of a network of reactions for the thermal atomic layer deposition of NiSi on itself. The slab was cut from the crystal at rev-vdW-DF2's lattice (a = 5.156, b = 3.364, c = 5.600 Å), and is 6.7 Å thick, with its lowest 40% of atoms held and Ni and Si outermost. In rev-vdW-DF2 its surface energy is 16% above that of the lowest face that was tried, (111), at chemical potentials midway between those of the film's equilibria with its two neighbouring solids. In rev-vdW-DF2's tests of this slab with Cl, CO and an adatom, a finer k-mesh than the energies' moved an energy of adsorption by up to 0.01 eV (0.9%), a wider cell (where the site was the same) by 0.05 eV (3.9%), and more held layers by 0.03 eV (2.3%), where the percentages are of those energies' mean size. Large adsorbates in the wide cell also shift the top atoms sideways, by up to 0.5 Å, which those tests don't cover. ", "method": "Plane-wave PAW DFT in our DFT code. rev-vdW-DF2 made the structures and vibrations, from starts that learned potentials proposed, and r²SCAN+rVV10, optB88-vdW and RPBE are single points on those structures. optB88-vdW is close kin to rev-vdW-DF2, so their agreement shows little, and RPBE has no dispersion, so it binds large fragments too weakly. A star marks what is adsorbed. Each fragment is alone in its cell on a clean face, where a film that grows is crowded and rough. Energies are electronic, with no zero-point energy unless they say so. The slab is Ni40Si40, with its lowest 32 atoms held, in a cell of 1.16 nm² by 22.5 Å, with a dipole correction. Its k-mesh is 2×2 shifted for structures and 3×3 shifted for energies, which are extrapolated from a Gaussian smearing of 0.2 eV. Each energy had a search for lower electronic states. rev-vdW-DF2's also tested for a magnet, and the other methods have spin only where it found one. Wavenumbers are with the slab held still, so by the reduced mass the stretch of a bond to one of its atoms is too low, by up to about half where that atom is much the lighter. Reactants and products are each at their lowest found, and apart, from runs that aren't among those timed here. Atoms count as bonded within 1.22 times the sum of their covalent radii plus 0.1 Å, and hollows of different stacking aren't told apart.", "search": "The learned potential PET-MAD began 18 scans and 40 guesses with the bonds half made, and refined the lowest, which it also tried at 24 other places. Another learned potential climbed from 32 copies of the lowest tops. DFT tried 2 of the lowest paths, and a lower one may exist. Moves between sites and conformers are taken to be faster than the step. One calculator jumped between all these structures, which is the likely cause of any warning on its trajectory's energy.", "known_errors": ["Against 15 barriers of small molecules on Ru, Rh, Ir and NiAl, derived from measurements (three are those of functionals that match molecular beams, one of them RPBE), the mean absolute error was 0.41 eV (46% of the mean size) in rev-vdW-DF2, 0.50 (55%) in r²SCAN+rVV10, 0.35 (39%) in optB88-vdW and 0.16 (18%) in RPBE. On average rev-vdW-DF2 put the 7 from the gas 0.56 eV (77%) too low, the 5 splittings on the surface 0.29 eV (31%) too low and the 3 recombinations 0.28 eV (22%) too high. In rev-vdW-DF2, 29 differences between them of over 0.2 eV (0.87 on average) were 58% off, and 86% had the right sign. So rev-vdW-DF2 missed our pass mark (0.2 eV and 25%, with differences under 50% off and 85% right in sign). RPBE met it. Trends between faces are barely tested. No measured case had a halogen, a precursor or a large ligand, or was on Mo or a silicide.", "A random 162 steps were searched again on PET-MAD alone, about three times as hard and from another seed. In rev-vdW-DF2 its top was over 0.1 eV lower (about 14% of a typical barrier) in 24, and that much higher in 11. Only 10 of the lower ones were converged saddles that lead to the products, and those were at most 0.5 eV lower.", "As a test of the program alone, VASP made r²SCAN+rVV10 single points on the same structures for 1099 steps of smaller fragments without spin. Its barriers differed from our DFT code's by a mean 0.004 eV (0.6% of their mean size), and by at most 0.03."], "outcome": "The top is a saddle that was converged on DFT's forces, with a negative curvature along its mode. DFT relaxations from its two sides gave the structures before and after it. Those could stop at 0.05 eV/Å, so either may be a shelf and no true minimum.", "top_above_the_reactants_eV": {"rev-vdW-DF2": 0.23, "r²SCAN+rVV10": 0.24, "optB88-vdW": 0.21, "RPBE": 0.21, "range": "0.03 eV, 13% of their mean size (0.03 eV without RPBE)"}, "reaction_energy_eV": {"rev-vdW-DF2": -3.03, "r²SCAN+rVV10": -3.25, "optB88-vdW": -3.1, "RPBE": -2.95, "range": "0.30 eV, 10% of their mean size (0.22 eV without RPBE)", "signs": "agree"}, "rates": {"about": "By transition-state theory, at kT/h over the highest in free energy of the top and the two sides, with no tunnelling, diffusion or count of equivalent paths. Where two fragments meet, a constant is per site, and is to be multiplied by both coverages. The adsorbate's atoms vibrate harmonically on a rigid slab, with imaginary modes and those under 50 cm⁻¹ raised to that, which understates the entropy of what is loosely bound.", "°C": [200, 300, 400], "forward": {"rev-vdW-DF2_zero_point_change_to_the_top_eV": -0.05, "rev-vdW-DF2_prefactor_over_the_top_at_300_°C_per_s": "1.4e+13", "log10_rate_constant_per_s": {"rev-vdW-DF2": [11.2, 11.6, 11.9], "r²SCAN+rVV10": [11.1, 11.5, 11.8], "optB88-vdW": [11.4, 11.7, 12.0], "RPBE": [11.4, 11.7, 12.0], "range": [0.3, 0.2, 0.2], "range_without_RPBE": [0.3, 0.2, 0.2]}}, "backward": {"rev-vdW-DF2_zero_point_change_to_the_top_eV": -0.05, "rev-vdW-DF2_prefactor_over_the_top_at_300_°C_per_s": "1.7e+13", "log10_rate_constant_per_s": {"rev-vdW-DF2": [-21.0, -15.0, -10.7], "r²SCAN+rVV10": [-23.4, -16.9, -12.4], "optB88-vdW": [-21.6, -15.5, -11.1], "RPBE": [-20.0, -14.1, -10.0], "range": [3.4, 2.8, 2.4], "range_without_RPBE": [2.4, 1.9, 1.7]}}}, "in_rev-vdW-DF2": {"apart": {"NO*": "N to 2 Ni and 1 Si; O to 1 Si", "N*": "N to 2 Ni and 2 Si", "O*": "O to 2 Si"}, "along_the_path": {"before": {"eV_against_the_top_on_the_structures_mesh": -0.22, "parting_N1–O2_Å": 1.5, "bonded": "N to 1 Ni and 2 Si; O to 1 Si"}, "top": {"eV_against_the_top_on_the_structures_mesh": 0.0, "parting_N1–O2_Å": 1.83, "bonded": "N to 1 Ni and 2 Si; O to 1 Si"}, "after": {"eV_against_the_top_on_the_structures_mesh": -3.34, "parting_N1–O2_Å": 2.96, "bonded": "N to 2 Ni and 2 Si; O to 2 Si"}}, "at_the_top": {"bonds_to_the_slab_Å": {"N1–Si(s)": [1.79, 1.99], "N1–Ni(s)": [1.93], "O2–Si(s)": [1.65]}, "bader_charge_e": -2.29, "bader_charges_e": {"N1": -1.27, "O2": -1.03}, "work_function_eV": {"clean": 5.01, "with_it": 5.28}, "d_band_centre_of_the_bonded_atoms_when_clean_eV": -1.77, "largest_move_of_a_slab_atom_Å": 0.24, "wavenumbers_cm-1": "398i 153 231 281 615 693", "structure_Å": "N1 0.00 0.00 0.63; O2 -0.55 -1.52 1.49; Si(s) 0.34 -1.90 0.15; Si(s) -1.50 0.78 0.03; Ni(s) 1.82 -0.02 -0.02"}}, "run_times": ["a search for a fragment's poses with the learned potential PET-MAD (82 atoms): 398 s on 16 vCPUs (Intel Xeon).", "a search for a step's saddles with the learned potential PET-MAD (82 atoms): 473 s on 16 vCPUs (Intel Xeon).", "rev-vdW-DF2 search for a saddle and its ends in our DFT code, with the learned potential PET-MAD choosing the steps (82 atoms): 673 s on 16 vCPUs (AMD EPYC).", "rev-vdW-DF2 relaxation of a slab in our DFT code (80 atoms): 40 s on 16 vCPUs (Intel Xeon).", "rev-vdW-DF2 single point on a slab in our DFT code, with a search for lower electronic states, 3 runs (80 to 82 atoms): 25 to 427 s each on 16 vCPUs (AMD EPYC, Intel Xeon).", "r²SCAN+rVV10 single point on a slab in our DFT code, with a search for lower electronic states, 2 runs (80 to 82 atoms): 127 to 243 s each on 16 vCPUs (AMD EPYC, Intel Xeon).", "optB88-vdW single point on a slab in our DFT code, with a search for lower electronic states, 2 runs (80 to 82 atoms): 48 to 82 s each on 16 vCPUs (Intel Xeon).", "RPBE single point on a slab in our DFT code, with a search for lower electronic states, 2 runs (80 to 82 atoms): 28 to 43 s each on 16 vCPUs (AMD EPYC).", "searches for saddles and their ends with a learned potential, and not DFT (82 atoms): 12 s on one shared H100.", "rev-vdW-DF2 force constants of an adsorbate by finite differences in our DFT code (82 atoms): 189 s on 16 vCPUs (Intel Xeon)."]}